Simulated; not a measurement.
{"formula": "WRh2Ir", "space_group": "Cmcm", "property": "optical response and colour of a metal", "method": {"name": "r²SCAN", "program": "dft", "known_error": "In our tests on 21 metals, its reflectance near 633 nm missed the measured one by 4 percentage points in the median, but by 19 to 28 in copper, TiN and AuAl₂, and in an earlier test by 38 in VN."}, "notes": ["The spectrum is that of independent particles, without local fields or spin–orbit coupling. The free electrons' damping isn't calculated, but taken as 0.1 eV. The transitions between bands are smeared by 0.1 eV, and their lifetimes, which would smooth peaks and dips, are left out.", "A reflectance is a flat surface's at normal incidence, and the colour is that of its mirror reflection in daylight. They and ε are means over polarisations. The film is free-standing and has that mean ε, and the sunlight is AM1.5G. The sphere is far smaller than the wavelength, and a value for a range is a mean over photon energy.", "The lowest plasmon is taken as the first energy at which ε₁ rises through zero with an ε₂ under 2, or under 5 if that zero is sharp."], "structure": {"cell": {"a": 5.467, "b": 9.51, "c": 4.362}, "sites": [["W", "4c", 0, 0.1685, 0.25], ["Rh", "8g", 0.2493, 0.9182, 0.25], ["Ir", "4c", 0, 0.6669, 0.25]], "relaxed_in": "r²SCAN", "starting_structure": "a calculated one from the Open Quantum Materials Database"}, "values": {"unscreened_plasma_energy_of_free_electrons_eV": 4.69, "least_unscreened_plasma_energy_over_polarisations_eV": 4.21, "polarisation_of_plasmon_and_onset": "along c", "lowest_plasmon_eV": null, "interband_onset_eV": null, "reflectance_percent": {"450 nm": 65, "550 nm": 62, "633 nm": 61, "650 nm": 60}, "permittivity_at_633_nm": {"ε1": 20, "ε2": 41}, "interband_ε2": {"0.5 eV": 51, "0.75 eV": 48, "1 eV": 38, "1.25 eV": 31, "1.5 eV": 35, "2 eV": 42, "3 eV": 44, "5 eV": 11}, "colour_CIELAB": {"L*": 83, "a*": 0, "b*": -2, "C*": 2}, "sunlight_absorbed_by_an_opaque_piece_percent": 38, "daylight_through_a_10_nm_film_percent": 8, "width_of_hyperbolic_range_eV": 0.0, "absorption_of_a_small_sphere_in_water_um2_per_um3": {"400 to 700 nm": 5.5, "700 to 1350 nm": 3.1}, "mean_interband_ε2_from_800_to_2500_nm": 39}, "ground_state": {"method": "r²SCAN", "program": "dft", "energy_above_hull_meV_per_atom": 3, "magnetic_order": "none"}, "notes_on_the_results": {"notes": ["The free electrons' plasma energy is 4.69 eV (4.7 along a, 4.2 along b and 5.1 along c). The plasmon is given for light polarised along c, where the crystal conducts best. That polarisation's ε₁ first rises through zero at 0.97 eV, but with an ε₂ of 29 that is too damped to count as a plasmon. That polarisation has no plasmon up to 24 eV.", "Up to 8 eV, the mean ε₂ of the transitions between bands has a local peak of 45 at 2.5 eV. For light polarised along c, the ε₂ of the transitions between bands is already over 1 at 0.3 eV, the lowest energy that is looked at, so no onset is given.", "The absorption of a small sphere of it in water has no strong, clear peak between 0.5 and 5 eV, but rises to 37 μm² per μm³ by 5 eV. The sphere's plasmon needs ε₁ near −3.5 and a small ε₂.", "From 2.55 eV to 3.04 eV, ε₁ is negative for one polarisation and positive for another, and that is the widest of several such stretches. But to count as hyperbolic it has to be larger in size than ε₂ in both, and no such range is 0.05 eV wide. Within that stretch it comes nearest at 2.78 eV, where ε is 6.6 + 42i along a, 8.2 + 42i along b and −8.7 + 44i along c."]}, "run_times": {"this_property": ["r²SCAN single point with independent-particle optics (8 atoms, 576 k-points, 288-point k-mesh for the optics, 143 bands, k·p interpolation between the k-points): 2.0 min on 4 vCPUs (Intel Xeon)."]}}